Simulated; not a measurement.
{"formula": "BeTe", "space_group": "F-43m", "property": "band gap's change with temperature", "method": {"name": "the non-adiabatic theory of Allen, Heine and Cardona, with r²SCAN's electrons and harmonic phonons from displaced atoms in a supercell, and a learned potential's thermal expansion", "program": "VASP 6.6.1, with our DFT code for the Born charges, the electronic permittivity and the expansion's effect on the gap; UPET 0.3.1 for the learned potentials; phonopy 4.13.0 to test the phonons; and our own scripts for the force constants, the longest polar waves, Fröhlich's estimate and the expansion", "known_error": "In our tests on tetrahedral group IV, III–V and II–VI semiconductors, 12 slopes near 300 K were typically 12% off measurement, mostly too gentle, and 15 zero-point shifts 40% off (most against the values in Miglio et al., arXiv:2011.12765), mostly too large in size, but other crystals may err far more: in LiH the method missed nearly all of the gap's measured fall from 0 to 300 K."}, "notes": ["Each shift, and each change of the cell, is from the static crystal, whose atoms are at rest. A band edge's shift is positive upward in energy. The edges' wave vectors are the ground state's, and a real or warm crystal may order its valleys otherwise. Excitons, spin–orbit coupling and the phonons' anharmonicity are left out.", "The thermal expansion is by the quasi-harmonic approximation to first order, in the learned potential PET-OMAD, on a structure that the potential relaxed and DFT didn't. Its strains are put on the cell that is given, and DFT gives their effect on the gap.", "Such potentials' expansions are typically 10 to 20% off measurement, and sometimes far more.", "The phonons were calculated in one supercell, of 54 atoms and with one wave vector for its electrons, and interpolated to a mesh of 28×28×28, with a correction for longer polar waves.", "The interpolation has the atoms' dipoles but not their quadrupoles, which overstates the piezoelectric coupling to sound, and can steepen the gap's fall by a few hundredths of a meV/K.", "With Te, spin–orbit coupling can change an edge and its shift.", "Fröhlich's binding, αħω, is what the field of the polar phonons alone would give a carrier at its band edge, and is only for comparison. Its mass is the square of the mean of √m over directions and over the edge's bands, a polar phonon's energy from the edge.", "The gap at 300 K is the ground state's gap without spin–orbit coupling plus the shift, so it has that gap's error.", "The remaining notes are on the crystal's structure and ground state.", "The gap in r²SCAN is typically 20 to 30% too narrow, by our tests.", "With spin–orbit coupling a gap in r²SCAN is usually too narrow, so it needn't be nearer the real one than the gap without."], "structure": {"cell": {"a": 5.658}, "sites": [["Be", "4a", 0, 0, 0], ["Te", "4c", 0.25, 0.25, 0.25]], "relaxed_in": "r²SCAN", "starting_structure": "a calculated one from the Materials Project"}, "values": {"slope_at_300_K_meV_per_K": -0.25, "zero_point_shift_meV": -82, "shift_at_300_K_meV": -127, "change_from_0_to_300_K_meV": -45, "band_gap_at_300_K_in_r²SCAN_eV": 2.25, "by_vibrations_at_a_fixed_lattice": {"slope_at_300_K_meV_per_K": -0.3, "zero_point_shift_meV": -101, "shift_at_300_K_meV": -154}, "by_thermal_expansion": {"slope_at_300_K_meV_per_K": 0.05, "zero_point_shift_meV": 19, "shift_at_300_K_meV": 26}, "valence_edge_at_a_fixed_lattice": {"at": "Γ", "slope_at_300_K_meV_per_K": 0.14, "zero_point_shift_meV": 42, "shift_at_300_K_meV": 69}, "conduction_edge_at_a_fixed_lattice": {"at": "X", "slope_at_300_K_meV_per_K": -0.15, "zero_point_shift_meV": -59, "shift_at_300_K_meV": -85}, "frohlich_coupling": {"hole": 0.23, "electron": 0.22}, "frohlich_binding_meV": {"hole": 14, "electron": 14}, "frohlich_mass_m_e": {"hole": 0.47, "electron": 0.43}, "mean_electronic_permittivity": 6.9, "mean_static_permittivity": 8.2, "mean_polar_phonon_meV": 62, "mean_phonon_meV": 35, "rms_displacement_along_one_axis_pm": {"Be": {"0 K": 6.9, "300 K": 10.1}, "Te": {"0 K": 3.6, "300 K": 8.4}}, "volume_change_in_a_learned_potential_percent": {"0 K": 0.79, "300 K": 1.11}}, "measured": ["The measured band gap is about 2.7 eV, an indirect gap, at about 300 K, on a bulk sample, taken here to be of the form with space group F-43m (quoted by Woods-Robinson et al., arXiv:1910.08153, 2019).", "A measured gap includes the effects of vibrations and of spin–orbit coupling, which usually narrow it, and an optical one is lower again by the exciton's binding. Where the gap is indirect, a value that isn't said to be direct or indirect may be the lowest direct gap.", "Measured: band gap 2.8 eV (zinc blende, 300 K, indirect, optical reflection).", "Measured: band gap 2.8 eV.", "Measured: band gap 2.7 eV (zincblende).", "Measured: electronic permittivity 6.9.", "Measured: electronic permittivity 7 (zinc blende, 298 K, infrared reflection)."], "ground_state": {"method": "r²SCAN", "program": "our DFT code", "energy_above_hull_meV_per_atom": 0, "band_gap_eV": 2.37, "band_gap_with_spin_orbit_eV": 2.09, "magnetic_order": "none"}, "notes_on_the_results": {"notes": ["A second learned potential, PET-MAD, gives its own expansion, likewise of a structure that it relaxed, which moves the gap by +21 meV at 0 K and +31 meV at 300 K, with a slope of +0.062 meV/K.", "Halving that mesh moves the shifts at 0 and 300 K by 3 and 1 meV, and the slope by 0.00 meV/K.", "In VASP's runs for the vibrations, the gap between the wave vectors of the ground state's edges is 2.37 eV before any shift."]}, "run_times": {"this_property": ["Our DFT code, r²SCAN single point, 8 runs (2 atoms): from 1 s (6×6×6 k-mesh) to 3 s (9×9×9 k-mesh) on 4 vCPUs, summing to 13 s.", "Our DFT code, r²SCAN DFPT permittivity and Born charges with their ground state (2 atoms, 6×6×6 k-mesh, 6×6×6 k-mesh for the field's response in a reduced basis): 14 s on 4 vCPUs (Intel Xeon 6975P-C).", "The learned potential PET-OMAD, relaxation, and quasi-harmonic phonons in supercells (2-atom unit cell): 33 s on 4 vCPUs (AMD EPYC).", "Our DFT code, r²SCAN single point with band energies, 7 runs (2 atoms, 6×6×6 k-mesh, bands at 33 k-points): 1 to 4 s each on 4 vCPUs, summing to 18 s.", "The learned potential PET-MAD, relaxation, and quasi-harmonic phonons in supercells (2-atom unit cell): 22 s on 4 vCPUs (Intel Xeon)."]}}